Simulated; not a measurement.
{"formula": "NiF2", "space_group": "Pa-3", "property": "magnetic ordering temperature, exchange couplings and magnons", "method": {"name": "r²SCAN+U (U = 2.4 eV on Ni) fit to collinear orders' energies, with a classical Monte Carlo", "program": "The DFT code and UppASD 6.0.2", "known_error": "On oxides and fluorides with a U it was mostly too low, and came within a quarter of the measured ordering temperature for 7 of 9 in our first test but only 1 of 11 in a second, where it gave 0.1 to 2 times the measured one, and it was far too high for a ferromagnetic iodide."}, "notes": ["These values belong to the calculated collinear order, which may well not be the real one, and another order would have others.", "The couplings are from the energies of collinear orders, with the relaxed crystal held. 11 runs were made, in cells of up to 24 atoms. The k-meshes have 48 to 125 points.", "The Curie–Weiss temperature is much rougher than an ordering temperature, and can have the wrong sign where couplings compete.", "A coupling's neighbours are the number of such pairs that an atom of its first site has, on average.", "With the same couplings, quantum spins S would have mean-field and Curie–Weiss temperatures (S + 1)/S times as large as these classical ones.", "With a U the couplings and magnons may still be too strong. Classical spins order too low, which can hide that in the temperature.", "The remaining notes are on the crystal's structure and ground state.", "In our tests on five chlorides and bromides, the gap in r²SCAN with a U was up to 1.5 eV too narrow. We have tested no fluoride, whose gap may be several eV too narrow.", "r²SCAN+U can choose the wrong magnetic order, or give one to a crystal that really has none."], "caution": "Some of these results are doubtful; see the notes after them.", "structure": {"cell": {"a": 4.956}, "sites": [["Ni", "4a", 0, 0, 0], ["F", "8c", 0.3442, 0.3442, 0.3442]], "relaxed_in": "r²SCAN+U (U = 2.4 eV on Ni)", "starting_structure": "a calculated one from the Alexandria database"}, "values": {"neel_temperature_K": 7.9, "mean_field_temperature_K": 21, "curie_weiss_temperature_K": -60, "model_keeps_the_order": true, "magnon_bandwidth_meV": 10, "mean_spins_with_what_they_induce_μB": {"Ni": 2.0}, "chief_couplings": [{"pair": "Ni–Ni", "distance_Å": 3.5, "neighbours": 12, "spins": "67% opposed", "J_meV": -1.28}, {"pair": "Ni–Ni", "distance_Å": 4.96, "neighbours": 6, "spins": "parallel", "J_meV": 0.02}, {"pair": "Ni–Ni", "distance_Å": 6.07, "neighbours": 12, "spins": "67% opposed", "J_meV": -0.03}]}, "measured": ["Measured on NiF2 (rutile, P42/mnm): Curie-Weiss temperature -115.6 K (magnetic susceptibility).", "Measured on NiF2 (tetragonal, P42/mnm): Curie-Weiss temperature -116 K.", "Measured on NiF2 (P42/mnm): Néel temperature 73 K (to weak ferromagnet).", "Measured on NiF2 (P42/mnm): Néel temperature 73.2 K (canted antiferromagnet, weak ferromagnetism)."], "ground_state": {"method": "r²SCAN+U", "program": "dft", "energy_above_hull_meV_per_atom": 41, "magnetic_order": "antiferromagnetic"}, "notes_on_the_results": {"notes": ["They are fitted to E = −Σ J e·e over pairs of unit vectors, so a positive J favours parallel spins. There are 4 couplings, out to 7.0 Å, which take in those of longer bonds. Of the couplings, 1 is too small to tell from none, and taken as none. The fit has no separate term for 2 bonds within that reach, the shortest at 6.07 Å, so their couplings are either missing or taken in by others. The fit misses the energies by 0.03 meV per spin, where those energies span 11 meV per spin.", "All of one atom's couplings add up to: Ni +5.32 meV. In such a sum each counts as positive where it favours this order. In the model, parallel spins lie 10 meV per spin above this order, with the structure held.", "In the model this order is stable against every small turn, so no spiral, canting or other order lies lower.", "Couplings that oppose this order cancel 50% of those that favour it. The Monte Carlo's figure is sensitive to errors in that share.", "The magnons are from linear spin-wave theory without anisotropy, and a softer mode lies below the long waves, so no speed is given for them.", "The remaining notes are on the crystal's structure and ground state.", "The crystal lies 41 meV per atom above another structure of this formula, a measured one (COD 2100985) in space group P4_2/mnm."]}, "run_times": {"this_property": ["r²SCAN+U single point, 8 runs (spin-polarised): from 8 s (12 atoms, 5×5×5 k-mesh) to 40 s (24 atoms, 48 k-points) on 4 vCPUs (Intel Xeon), summing to 3.1 min.", "r²SCAN+U single point, 3 runs (24 atoms, spin-polarised): from 6 s to 26 s (both of those: 4×4×4 k-mesh) on 16 vCPUs, summing to 43 s.", "UppASD, classical Heisenberg Monte Carlo temperature scan with the model's ground state and spin waves (4 spins and 60 couplings per cell, supercells of some thousands of spins): 19 s on 16 vCPUs (AMD EPYC).", "Together these used 29 vCPU-minutes."]}}